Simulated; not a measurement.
{"material": "amorphous SiO₂/largely crystalline HfO₂ with an oxide layer of 50% La and 50% Zr, at 3.6×10¹⁴ cations/cm²", "family": "thinner and thicker dipole layers between amorphous silica and largely crystalline hafnia", "design": {"dopant": "La", "codopant": "Zr", "share": 50, "cations": 4}, "added_cations_1e14_per_cm2": {"La": 1.81, "Zr": 1.81}, "method": "Learned potentials made this structure. NEP89 quenched the two films, and PET-MAD relaxed them, and then, with every mass set to 25 u, melted the middle of the stack at 5000 K, held it at 3200 K for 4.5 ps, cooled it to 1400 K in 9 ps and then to 100 K, and relaxed it. r²SCAN at 500 eV (PAW, Γ point, dipole correction) then relaxed it for up to 12 steps, towards 0.12 eV/Å. Atoms tagged 0 stayed where the potentials put them, and those tagged 2 moved as one body. The undoped stacks' and crystalline oxides' values were calculated beforehand in the DFT code, with the same PAW files. A threshold shift is the vacuum step of a blank, which is the same stack with a layer of HfO₂, less this stack's. The blank's layer has as many cations as this one. What HSE06 adds to the blank is taken from a blank with eight. No cell was tested for whether bonds still join the silica to the hafnia.", "check_against_measurements": "At this dose the method failed its check. With La, Al and Y, mean shifts from the blank were 0.165 V off, where predicting no shift gives 0.166, though the three came out in the measured order. From the stack with no layer, which wasn't the check's zero, they were 0.05 V off. The measured values were interpolated or scaled from other doses, and the other elements and quantities are unchecked at this one. Measured with La alone, in other stacks: −55 mV for each 10¹⁴/cm² (Suarez-Segovia et al., IEEE Electron Device Letters), and −0.35 V from a cap of unknown dose (Sato et al., VLSI Symposium 2008). No measured shift was compared for Zr.", "limits": "There is no silicon channel, gate metal or fixed charge, and the layer was put at the interface by hand. The potentials have no explicit long-range electrostatics. PET-MAD's energies favour large dipoles more than r²SCAN's do, so it probably exaggerates differences between layers. The slab's free faces can set its gap. The melt's height is fixed by an assumed volume for each oxide, which the added thickness mostly repeats.", "note": "This is one small glass. Its step scatters from glass to glass by 0.6 to 1.2 V, depending on the layer, so only the mean of many is a prediction. A state's shares are as the DFT code divides it among the atoms, and another division would give other shares.", "zero_of_the_shifts": "The blank only adds HfO₂ to HfO₂, which should shift nothing, yet its vacuum step lies 0.21 ± 0.05 V from that of the stack with no layer, for an unknown cause. So the zero of these shifts is unsure by about that much, and those from the blank were mostly more negative than the measured ones.", "threshold_shift_of_all_cells_V": {"mean": -0.257, "standard_error": 0.071, "cells": 127, "mean_from_the_stack_with_no_layer": -0.046}, "r2SCAN": {"vacuum_step_hafnia_less_silica_eV": -2.115, "slab_gap_eV": 4.257, "highest_filled_state_shares": {"Si": 0.03, "O": 0.94, "Hf": 0.01, "La": 0.02, "Zr": 0.0}, "lowest_empty_state_shares": {"Si": 0.0, "O": 0.4, "Hf": 0.59, "La": 0.01, "Zr": 0.0}, "threshold_shift_V": 0.142, "largest_force_left_eV_per_angstrom": 0.026, "dopants": {"La": {"effective_coordination_number": 5.24, "oxygen_bond_angstrom": 2.369, "share_of_its_oxygens_on_Si": 0.27, "share_of_its_oxygens_on_Hf": 0.73}, "Zr": {"effective_coordination_number": 5.74, "oxygen_bond_angstrom": 2.102, "share_of_its_oxygens_on_Si": 0.17, "share_of_its_oxygens_on_Hf": 0.92}}, "Si_O_Si_bridges": 43, "oxygens_on_one_Si": 10, "O_O_bonds": 0}, "structure_from_the_learned_potentials": {"cell_angstrom": [10.5, 10.5, 28.0], "elements": "Si O O O O O Si Si Si O O Si O O O O Si O Si O O Si Si O O O Si O O Si O O Si Si O Si O Si O O Si Si Si O O O O O Si O O O O O O O O O Si O O O Si O Si O Si O O O Si O Hf Hf Hf O O O O O O O O O O O O Hf Hf Hf O O Hf Hf Hf O Hf Hf O Hf Hf O O O O O Hf O O O Hf Hf O Hf O O O Hf O Hf O O O O O O O O Hf O O O O O O Hf Hf Hf O Hf O O O O O La O Zr Zr O O O O La O", "tags": "11100010111010010101100000010100011110001100100101010010101101101001010122221122211221111112112221212121112211112111221221111222221221212221112211111111111", "positions_angstrom": [[9.497, 5.977, 11.24], [9.192, 5.046, 9.946], [5.012, 9.528, 10.291], [1.648, 9.165, 5.796], [3.771, 7.743, 5.418], [7.476, 1.032, 6.059], [10.035, 0.39, 11.954], [8.667, 5.42, 8.472], [5.939, 7.362, 13.297], [1.724, 3.721, 12.589], [5.935, 3.712, 11.248], [5.131, 8.196, 6.205], [3.557, 0.57, 13.449], [7.151, 5.95, 8.352], [3.136, 3.356, 7.361], [7.03, 8.38, 12.652], [9.757, 3.975, 6.45], [7.541, 3.898, 14.316], [4.71, 3.02, 7.333], [3.639, 2.504, 11.021], [1.982, 4.097, 9.731], [0.182, 9.459, 6.412], [2.316, 7.725, 6.114], [6.136, 0.165, 8.081], [9.752, 8.157, 6.074], [8.655, 4.036, 7.638], [6.038, 0.501, 6.521], [2.664, 9.411, 11.606], [9.465, 2.635, 5.644], [2.634, 3.805, 11.228], [4.958, 1.707, 6.395], [1.26, 6.576, 5.695], [10.224, 6.617, 6.259], [4.015, 8.66, 11.155], [2.516, 10.073, 18.631], [5.18, 2.533, 10.445], [8.919, 5.156, 12.503], [5.891, 5.716, 7.363], [1.317, 1.88, 8.663], [0.708, 3.971, 7.167], [6.25, 10.38, 9.698], [5.123, 4.565, 12.362], [0.189, 0.71, 8.821], [9.818, 6.382, 7.831], [9.406, 9.398, 12.132], [0.458, 9.828, 7.988], [9.933, 0.17, 5.696], [6.113, 1.231, 10.586], [9.016, 1.282, 6.412], [1.988, 8.91, 14.035], [6.062, 6.858, 6.189], [10.382, 0.534, 10.372], [9.345, 1.273, 8.033], [4.539, 5.926, 8.255], [3.548, 7.495, 10.116], [2.402, 7.455, 7.724], [0.501, 6.413, 11.537], [9.585, 5.311, 5.521], [2.277, 10.146, 13.065], [3.677, 5.044, 11.672], [4.741, 8.423, 7.776], [4.525, 7.949, 12.563], [8.894, 4.733, 14.049], [5.104, 2.772, 8.877], [8.12, 8.676, 11.475], [5.697, 9.625, 5.698], [1.774, 3.389, 8.232], [8.558, 7.261, 10.883], [5.662, 4.224, 6.763], [5.991, 5.866, 12.674], [3.788, 7.325, 8.531], [7.56, 9.58, 10.221], [4.363, 4.605, 22.142], [7.863, 9.857, 22.16], [6.113, 1.94, 21.046], [7.863, 0.825, 20.768], [7.844, 5.052, 16.837], [6.612, 10.061, 17.882], [6.115, 8.563, 22.53], [4.364, 3.352, 20.557], [7.867, 8.607, 20.575], [9.649, 7.439, 18.887], [4.235, 0.319, 16.557], [6.111, 5.752, 22.575], [6.11, 0.506, 22.582], [2.436, 7.42, 18.799], [6.046, 2.223, 18.889], [6.343, 6.418, 16.819], [2.387, 6.21, 16.953], [9.693, 1.018, 17.192], [6.32, 1.323, 14.915], [4.363, 0.824, 20.76], [9.606, 6.178, 16.965], [0.793, 3.662, 18.46], [4.363, 9.859, 22.157], [0.863, 0.826, 20.761], [0.863, 4.606, 22.148], [7.839, 3.723, 18.429], [4.365, 8.604, 20.574], [6.11, 1.269, 17.014], [7.862, 4.604, 22.146], [9.924, 3.411, 14.353], [2.613, 0.509, 22.578], [0.72, 2.327, 16.976], [9.095, 0.663, 15.37], [2.641, 2.243, 18.825], [2.615, 7.195, 21.055], [9.61, 3.313, 22.521], [5.977, 4.83, 18.366], [0.791, 7.473, 16.804], [4.404, 3.641, 18.476], [2.414, 1.016, 17.174], [9.616, 8.565, 22.531], [7.963, 8.685, 18.502], [8.026, 7.614, 16.809], [2.397, 5.516, 14.911], [7.864, 6.08, 20.762], [9.612, 1.943, 21.05], [2.693, 4.735, 18.321], [9.615, 7.196, 21.056], [2.615, 5.753, 22.575], [4.72, 2.828, 16.663], [7.905, 2.28, 16.998], [2.525, 2.265, 15.3], [9.598, 4.806, 18.601], [2.614, 3.313, 22.513], [0.858, 3.353, 20.564], [9.614, 0.508, 22.582], [2.613, 1.942, 21.044], [7.863, 3.353, 20.56], [0.759, 4.834, 16.699], [9.613, 5.753, 22.576], [0.865, 6.078, 20.761], [9.499, 5.937, 14.928], [0.864, 8.603, 20.574], [8.21, 1.966, 14.247], [0.863, 9.86, 22.156], [6.114, 7.195, 21.054], [6.112, 3.311, 22.515], [4.392, 1.935, 14.579], [9.499, 10.006, 18.508], [6.018, 7.179, 14.887], [4.364, 6.078, 20.757], [2.613, 8.565, 22.528], [0.861, 10.304, 16.825], [2.052, 6.915, 13.009], [4.713, 3.581, 13.587], [0.86, 8.838, 18.381], [1.399, 3.761, 14.657], [8.917, 1.423, 12.492], [0.936, 0.534, 12.77], [9.608, 2.285, 18.943], [4.309, 6.788, 16.886], [4.39, 8.858, 18.196], [6.286, 7.444, 18.776]]}, "structure_after_r2SCAN": {"cell_angstrom": [10.5, 10.5, 28.0], "elements": "Si O O O O O Si Si Si O O Si O O O O Si O Si O O Si Si O O O Si O O Si O O Si Si O Si O Si O O Si Si Si O O O O O Si O O O O O O O O O Si O O O Si O Si O Si O O O Si O Hf Hf Hf O O O O O O O O O O O O Hf Hf Hf O O Hf Hf Hf O Hf Hf O Hf Hf O O O O O Hf O O O Hf Hf O Hf O O O Hf O Hf O O O O O O O O Hf O O O O O O Hf Hf Hf O Hf O O O O O La O Zr Zr O O O O La O", "tags": "11100010111010010101100000010100011110001100100101010010101101101001010122221122211221111112112221212121112211112111221221111222221221212221112211111111111", "positions_angstrom": [[9.45, 6.059, 11.156], [9.202, 5.049, 9.925], [4.963, 9.648, 10.226], [1.648, 9.165, 5.796], [3.771, 7.743, 5.418], [7.476, 1.032, 6.059], [9.993, 0.44, 11.918], [8.667, 5.42, 8.472], [5.88, 7.524, 13.134], [1.668, 3.798, 12.503], [5.926, 3.825, 11.171], [5.131, 8.196, 6.205], [3.501, 0.69, 13.268], [7.151, 5.95, 8.352], [3.136, 3.356, 7.361], [7.006, 8.512, 12.541], [9.757, 3.975, 6.45], [7.383, 4.025, 14.14], [4.71, 3.02, 7.333], [3.639, 2.585, 11.026], [1.957, 4.138, 9.692], [0.182, 9.459, 6.412], [2.316, 7.725, 6.114], [6.136, 0.165, 8.081], [9.752, 8.157, 6.074], [8.655, 4.036, 7.638], [6.038, 0.501, 6.521], [2.562, 9.52, 11.484], [9.465, 2.635, 5.644], [2.606, 3.876, 11.176], [4.958, 1.707, 6.395], [1.26, 6.576, 5.695], [10.224, 6.617, 6.259], [3.947, 8.802, 11.07], [2.376, 10.233, 18.346], [5.178, 2.596, 10.441], [8.772, 5.269, 12.371], [5.891, 5.716, 7.363], [1.317, 1.88, 8.663], [0.708, 3.971, 7.167], [6.244, 10.467, 9.69], [5.092, 4.734, 12.218], [0.189, 0.71, 8.821], [9.818, 6.382, 7.831], [9.396, 9.441, 12.117], [0.458, 9.828, 7.988], [9.933, 0.17, 5.696], [6.112, 1.3, 10.622], [9.016, 1.282, 6.412], [2.014, 9.005, 13.948], [6.062, 6.858, 6.189], [10.401, 0.521, 10.361], [9.345, 1.273, 8.033], [4.539, 5.926, 8.255], [3.533, 7.564, 10.103], [2.402, 7.455, 7.724], [0.452, 6.468, 11.472], [9.585, 5.311, 5.521], [2.227, 10.243, 12.963], [3.629, 5.149, 11.535], [4.741, 8.423, 7.776], [4.47, 8.151, 12.49], [8.745, 4.846, 13.901], [5.104, 2.772, 8.877], [8.126, 8.755, 11.393], [5.697, 9.625, 5.698], [1.774, 3.389, 8.232], [8.55, 7.356, 10.756], [5.662, 4.224, 6.763], [5.936, 6.061, 12.451], [3.788, 7.325, 8.531], [7.566, 9.68, 10.17], [4.228, 4.777, 21.842], [7.728, 10.03, 21.86], [5.977, 2.113, 20.745], [7.728, 0.998, 20.468], [7.728, 5.207, 16.598], [6.466, 10.21, 17.612], [5.979, 8.735, 22.229], [4.229, 3.524, 20.257], [7.731, 8.779, 20.274], [9.517, 7.609, 18.608], [4.121, 0.494, 16.316], [5.975, 5.925, 22.274], [5.974, 0.679, 22.281], [2.299, 7.587, 18.524], [5.924, 2.378, 18.599], [6.22, 6.557, 16.601], [2.264, 6.376, 16.714], [9.578, 1.164, 16.887], [6.19, 1.446, 14.651], [4.228, 0.997, 20.46], [9.477, 6.354, 16.743], [0.661, 3.808, 18.174], [4.227, 10.032, 21.857], [0.727, 0.998, 20.46], [0.727, 4.779, 21.847], [7.721, 3.868, 18.142], [4.23, 8.777, 20.273], [5.998, 1.415, 16.736], [7.726, 4.777, 21.845], [9.764, 3.516, 14.195], [2.478, 0.681, 22.278], [0.581, 2.515, 16.631], [8.903, 0.728, 15.125], [2.492, 2.402, 18.529], [2.479, 7.367, 20.754], [9.474, 3.485, 22.22], [5.85, 4.981, 18.117], [0.664, 7.64, 16.536], [4.285, 3.797, 18.186], [2.286, 1.171, 16.89], [9.481, 8.738, 22.23], [7.827, 8.86, 18.21], [7.898, 7.768, 16.548], [2.293, 5.617, 14.729], [7.728, 6.253, 20.462], [9.477, 2.116, 20.749], [2.575, 4.879, 18.047], [9.479, 7.368, 20.755], [2.479, 5.926, 22.275], [4.631, 2.991, 16.382], [7.792, 2.436, 16.694], [2.444, 2.415, 15.084], [9.472, 4.957, 18.356], [2.479, 3.486, 22.212], [0.723, 3.525, 20.263], [9.479, 0.681, 22.282], [2.478, 2.114, 20.743], [7.727, 3.526, 20.26], [0.622, 5.008, 16.475], [9.477, 5.926, 22.275], [0.729, 6.25, 20.461], [9.381, 6.062, 14.732], [0.728, 8.776, 20.273], [8.068, 2.088, 14.029], [0.728, 10.032, 21.856], [5.978, 7.368, 20.753], [5.976, 3.483, 22.214], [4.294, 2.122, 14.339], [9.369, 10.167, 18.206], [5.918, 7.311, 14.711], [4.229, 6.25, 20.456], [2.478, 8.738, 22.227], [0.738, 10.469, 16.53], [2.046, 7.021, 12.851], [4.663, 3.823, 13.48], [0.726, 9.006, 18.089], [1.234, 3.876, 14.546], [8.846, 1.496, 12.327], [0.864, 0.624, 12.771], [9.491, 2.435, 18.639], [4.178, 6.934, 16.648], [4.257, 9.022, 17.888], [6.157, 7.608, 18.503]]}, "run_times": ["melt and quench of 2 cells with the learned potential PET-MAD, 64 runs (155 atoms): 3,767 to 5,596 s each on 4 vCPUs (AMD EPYC, Intel Xeon).", "r²SCAN relaxation, 128 runs (155 atoms): 109 to 782 s each on 16 vCPUs (AMD EPYC, Intel Xeon).", "HSE06 single point, 3 runs (155 atoms): 532 to 714 s each on 16 vCPUs (AMD EPYC, Intel Xeon)."]}